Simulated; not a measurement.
{"formula": "Ga4As3P", "space_group": "P-43m", "property": "spin–orbit splittings at the band edges", "method": {"name": "r²SCAN with spin–orbit coupling", "program": "dft", "known_error": "In our tests on 11 semiconductors with no atom heavier than tellurium, r²SCAN's split-off energies were typically 5% under the measured ones (in Carrier and Wei, arXiv:cond-mat/0403409), while its gaps are usually too narrow, and its spin splittings have had only one test against measurement (Sakano et al., arXiv:1205.3005)."}, "notes": ["The bands, and so the gap, were made self-consistent with spin–orbit coupling, with no atom moved.", "The remaining notes are on the crystal's structure and ground state.", "The gap in r²SCAN is typically 20 to 30% too narrow, by our tests."], "values": {"r²SCAN_gap_without_the_coupling_eV": 1.28, "r²SCAN_gap_with_the_coupling_eV": 1.19, "valence_top_at": "Γ", "conduction_bottom_at": "Γ", "valence_split_off_energy_eV": 0.27, "valence_spin_splitting_meV": 0, "conduction_spin_splitting_meV": 0, "conduction_spin_splitting_coefficient_α_eV_Å": "under 0.05"}, "measured": ["Measured on Ga4As3P (alloy, F-43m): band gap 1.72 eV (film, photoluminescence)."], "structure": {"cell": {"a": 5.611}, "sites": [["Ga", "4e", 0.2457, 0.2457, 0.2457], ["As", "3c", 0, 0.5, 0.5], ["P", "1a", 0, 0, 0]], "relaxed_in": "r²SCAN", "starting_structure": "an ordered model of a disordered alloy, made by putting other elements into a structure from the Materials Project or the Crystallography Open Database and relaxing it with the learned potential PET-OMat"}, "ground_state": {"method": "r²SCAN", "program": "dft", "energy_above_hull_meV_per_atom": 5, "magnetic_order": "none"}, "notes_on_the_results": {"notes": ["Without the coupling, the valence edge at Γ is a threefold level. With it, the edge there is fourfold, counting spins, and a twofold level lies 273 meV lower, which is the split-off energy.", "Without the coupling, the conduction edge isn't a threefold level that lies clear of the other bands, so it gets no split-off energy.", "Spins at the valence edge: the band's two branches lie within 1 meV of each other. At Γ the level is fourfold, or nearly, so no one linear coefficient describes it.", "Spins at the conduction edge: the band's two branches lie within 1 meV of each other. Near Γ they have no splitting that is linear in k, or one with a coefficient under 0.05 eV Å."]}, "run_times": {"this_property": ["r²SCAN+SOC single point with band energies (8 atoms, 54 k-points, with a search for the band edges over many further k-points): 15 s on 16 vCPUs (AMD EPYC)."]}}